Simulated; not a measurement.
{"formula": "Ca3Ga2N4", "space_group": "C2/c", "property": "surface energy and band edges", "of": {"face": "(1 1 0)", "termination": "Ca, with N at 0.25 Å beneath it as cut"}, "method": {"name": "r²SCAN on a slab, with HSE06 for the band edges that are marked so", "program": "dft", "known_error": "In our tests on ten faces, ionisation energies were on average 0.4 eV off in HSE06 and 0.8 in r²SCAN, and up to 1.1 and 1.7 too low (MgO), and seven faces' affinities 0.3 and 0.4 eV off on average, and up to 0.9 and 1.2; the surface energy is untested."}, "notes": ["The band edges are the crystal's own, and leave out the face's states in the gap.", "The cut breaks 16.0 Ca–N (2.53 to 2.59 Å) and 5.3 Ga–N (2.00 Å) bonds per nm², for the two new faces together.", "The slab is bare and stoichiometric. A learned potential (PET-OMat) chose its cut and starting positions, from which r²SCAN relaxed it, with its middle held. A reconstruction may have been missed.", "The remaining notes are on the crystal's structure and ground state.", "The gap in r²SCAN is typically 20 to 30% too narrow, by our tests."], "caution": "Some of these results are doubtful; see the notes after them.", "values": {"surface_energy_J_per_m2": 1.23, "ionisation_energy_eV": 2.89, "electron_affinity_eV": 0.33, "ionisation_energy_hse06_eV": 3.22, "electron_affinity_hse06_eV": 0.04, "gap_at_face_eV": 1.55, "empty_surface_states_below_conduction_bottom_eV": 1.01, "tensile_surface_stress_averaged_over_directions_N_per_m": 1.5, "outer_atoms_move_out_from_slab_middle_A": {"Ca": -0.03}}, "structure": {"cell": {"a": 10.628, "b": 8.321, "c": 5.553, "beta": 91.19}, "sites": [["Ca", "4e", 0, 0.1016, 0.25], ["Ca", "8f", 0.1163, 0.3647, 0.5449], ["Ga", "8f", 0.203, 0.1192, 0.9054], ["N", "8f", 0.1178, 0.325, 0.0185], ["N", "8f", 0.158, 0.0812, 0.568]], "relaxed_in": "r²SCAN", "starting_structure": "a measured one from the Crystallography Open Database", "slab": {"atoms": 54, "thickness_A": 19.7, "surface_cell": {"a": 5.55, "b": 6.75, "gamma": 89.1}}}, "ground_state": {"method": "r²SCAN", "program": "dft", "energy_above_hull_meV_per_atom": 0, "magnetic_order": "none"}, "notes_on_the_results": {"notes": ["The lowest of the face's empty states lies only 1.34 eV under the vacuum level, and so may reach well outside the face."]}, "run_times": {"this_property": ["The learned potential PET-OMat, first guess at the structure, which DFT may not use (18 atoms): 14 s on 4 vCPUs (Intel Xeon).", "The learned potential PET-OMat, screening and relaxations of candidate slabs, 3 runs (at most 128 atoms): from 66 s (1 face) to 6.8 min (15 faces) on 16 vCPUs, summing to 10 min.", "r²SCAN relaxation in a fixed cell, 6 runs (cell with vacuum): from 20 s (36 atoms, 9 k-points, 7 steps) to 2.2 min (144 atoms, 4 k-points, 5 steps) on 16 vCPUs (AMD EPYC), summing to 5.9 min.", "r²SCAN single point, 7 runs (cell with vacuum): from 15 s (36 atoms, 12 k-points) to 88 s (144 atoms, 6 k-points) on 16 vCPUs (AMD EPYC), summing to 4.9 min.", "r²SCAN single point, 5 runs: from 10 s (18 atoms, 48 k-points) to 68 s (72 atoms, 12 k-points, cell with vacuum) on 4 vCPUs, summing to 2.6 min.", "r²SCAN single point with band energies, 3 runs (cell with vacuum): from 49 s (54 atoms, 12 k-points, bands at 29 k-points) to 3.2 min (144 atoms, 6 k-points, bands at 14 k-points) on 16 vCPUs (AMD EPYC), summing to 6.7 min.", "r²SCAN single point with band energies, 2 runs (18 atoms, 36 k-points, bands at 1 k-point): 10 to 11 s each on 4 vCPUs (AMD EPYC).", "HSE06 single point (18 atoms, 36 k-points): 11 s on 16 vCPUs (AMD EPYC).", "HSE06 single point, 2 runs (cell with vacuum): 35 min (72 atoms, 4 k-points) and 44 min (90 atoms, 2 k-points) on 32 vCPUs (AMD EPYC).", "HSE06 single point (36 atoms, 6 k-points, cell with vacuum): 5.8 min on 16 vCPUs (AMD EPYC).", "Together these used 51 vCPU-hours.", "These runs were for 3 cuts of its faces together."]}}